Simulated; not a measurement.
{"formula": "Ca2Pt4ZnGa3", "space_group": "P-4m2", "property": "plasma frequency and Fermi velocity", "method": {"name": "r²SCAN", "program": "The DFT code and BoltzTraP2 26.3.1", "known_error": "In our tests on 28 metals, its plasma frequencies missed the measured ones by 13% in the median and were mostly too high, most of all in the magnets Fe and FeSn, at 1.7 and 2.6 times the measured."}, "notes": ["BoltzTraP2 interpolated the bands from 276 irreducible k-points. The sums over the Fermi surface are at 300 K, without spin–orbit coupling. The plasma frequency is Drude's, unscreened. All electrons are taken to have one mean free path λ, which isn't calculated. Correlations that make electrons heavier are left out."], "structure": {"cell": {"a": 4.113, "c": 10.909}, "sites": [["Ca", "2g", 0, 0.5, 0.253], ["Pt", "1a", 0, 0, 0], ["Pt", "1b", 0.5, 0.5, 0], ["Pt", "2g", 0, 0.5, 0.6393], ["Zn", "1c", 0.5, 0.5, 0.5], ["Ga", "1d", 0, 0, 0.5], ["Ga", "2g", 0, 0.5, 0.8664]], "relaxed_in": "r²SCAN", "starting_structure": "a calculated one from the Alexandria database"}, "values": {"plasma_frequency_eV": 4.29, "rms_fermi_velocity_1e5_m_per_s": 6.08, "resistivity_times_mean_free_path_1e-16_ohm_m2": 17.0, "lowest_plasma_frequency_eV": 4.06, "highest_plasma_frequency_eV": 4.39, "resistivity_times_mean_free_path_along_best_axis_1e-16_ohm_m2": 15.4, "resistivity_times_mean_free_path_along_worst_axis_1e-16_ohm_m2": 21.4}, "ground_state": {"method": "r²SCAN", "program": "dft", "energy_above_hull_meV_per_atom": 0, "magnetic_order": "none"}, "notes_on_the_results": {"notes": ["The plasma frequency is 4.39 eV in the ab plane and 4.06 along c, with a root mean square of 4.29. On their own k-mesh, these sums have 0.35 states per eV and atom at the Fermi level.", "The resistivity times λ is 15.4 × 10⁻¹⁶ Ω m² in the ab plane and 21.4 along c, with a harmonic mean of 17.0."]}, "run_times": {"this_property": ["r²SCAN single point with band energies (10 atoms, 256 k-points, bands at 50 k-points): 31 s on 4 vCPUs (AMD EPYC).", "r²SCAN single point with band energies, 4 runs (10 atoms, 256 k-points): from 17 s (bands at 126 k-points) to 33 s (bands at 320 k-points) on 16 vCPUs (AMD EPYC), summing to 1.7 min.", "BoltzTraP2, band interpolation and Boltzmann transport, 3 runs (10 atoms): from 6 s (9 bands, 126 irreducible k-points) to 8 s (9 bands, 276 irreducible k-points) on 4 vCPUs (AMD EPYC), summing to 22 s.", "Together these used 30 vCPU-minutes."]}}